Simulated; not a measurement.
{"formula": "Rb2CeYS4", "space_group": "P2/m", "property": "electric field gradients and quadrupole couplings", "method": {"name": "r²SCAN+rVV10", "program": "dft", "known_error": "In our tests on 74 crystals, none a known magnet or with a U, 83 quadrupole couplings lay typically 10% from the measured ones, but small ones can be far off, and in four salts with nearly degenerate d orbitals Fe's Mössbauer splittings were mostly 1.6 to 3 times too large."}, "notes": ["The gradients are for atoms at rest. Vzz is the tensor's principal value of largest size. A coupling is the size of eQVzz/h, for the isotope's tabulated quadrupole moment Q (Stone, IAEA, INDC(NDS)-0833, 2021). A site's number counts its element's sites in the structure's order.", "Spin–orbit coupling is left out, which can move the gradients at and beside Ce. In our tests it moved some heavy elements' by next to nothing, and Bi's in Bi₂Se₃ by over half.", "The gradients are those of the magnetic state, whose order, uneven filling of the orbitals or slight distortion can give a site a gradient or an asymmetry that the structure's symmetry forbids. Where it makes a site's atoms differ, the largest is given. An NQR line leaves out the hyperfine field of that order, which would split it.", "The remaining notes are on the crystal's structure and ground state.", "r²SCAN leaves the 4f electron of trivalent Ce at the Fermi level, which can make an insulator a metal. A partly filled 4f shell has several states in r²SCAN, and a calculation can end in one that is up to 0.1 eV per atom above the lowest.", "Beside the open 4f shell of trivalent Ce, Eu or Yb, the gap in r²SCAN+rVV10 usually opens at the 4f levels, and was 4 to 8 times too narrow in our tests on five oxides.", "r²SCAN+rVV10 can choose the wrong magnetic order, or give one to a crystal that really has none."], "caution": "The crystal's structure or ground state is in some doubt; see the notes after the results.", "values": {"sites": {"Rb1": {"Vzz_1e21_V_per_m2": -5.48, "asymmetry": 0.07, "Vzz_axis": "at 45° to its shortest bond (to S)", "isotope": "87Rb", "quadrupole_coupling_size_MHz": 17.7, "highest_NQR_line_MHz": 8.86}, "Rb2": {"Vzz_1e21_V_per_m2": -6.44, "asymmetry": 0.08, "Vzz_axis": "at 43° to its shortest bond (to S)", "isotope": "87Rb", "quadrupole_coupling_size_MHz": 20.8, "highest_NQR_line_MHz": 10.4}, "Ce": {"Vzz_1e21_V_per_m2": null}, "Y": {"Vzz_1e21_V_per_m2": 2.43, "asymmetry": 0.01}, "S1": {"Vzz_1e21_V_per_m2": 1.25, "asymmetry": 0.64, "isotope": "33S", "quadrupole_coupling_size_MHz": 2.1, "highest_NQR_line_MHz": 1.12}, "S2": {"Vzz_1e21_V_per_m2": -1.31, "asymmetry": 0.57, "isotope": "33S", "quadrupole_coupling_size_MHz": 2.21, "highest_NQR_line_MHz": 1.16}}}, "structure": {"cell": {"a": 7.183, "b": 4.143, "c": 7.973, "beta": 107.42}, "sites": [["Rb", "1a", 0, 0, 0], ["Rb", "1e", 0.5, 0.5, 0], ["Ce", "1f", 0, 0.5, 0.5], ["Y", "1g", 0.5, 0, 0.5], ["S", "2m", 0.2418, 0, 0.698], ["S", "2n", 0.2767, 0.5, 0.3051]], "relaxed_in": "r²SCAN+rVV10", "starting_structure": "a calculated one from the Alexandria database"}, "ground_state": {"method": "r²SCAN+rVV10", "program": "dft", "energy_above_hull_meV_per_atom": 7, "magnetic_order": "ferromagnetic", "kind_of_order_is_decided_in_this_method": false}, "notes_on_the_results": {"notes": ["In 10²¹ V/m², Vzz comes out as +5.48 (asymmetry 0.27) at Ce. That isn't given as a value, since the f shell may be partly filled, and this calculation can't be relied on for which of its orbitals are filled.", "The remaining notes are on the crystal's structure and ground state.", "The magnetic order is undecided, since the lowest states are too close to rank with confidence.", "The gap depends on the order: in r²SCAN+rVV10 and on the same k-points, another state, with opposed spins and no net moment, has a gap that is 0.08 eV wider."]}, "run_times": {"this_property": ["r²SCAN+rVV10 single point with electric field gradients (8 atoms, 210 k-points, spin-polarised): 52 s on 16 vCPUs (Intel Xeon)."]}}